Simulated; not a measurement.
{"step": "RhCl* → Rh* + Cl*", "face": "Rh(100)", "about": "Part of a network of reactions for the thermal atomic layer deposition of Rh on itself. The slab was cut from the crystal at rev-vdW-DF2's lattice (a = 3.811 Å), and is 7.6 Å thick, with its lowest 60% of atoms held. In rev-vdW-DF2 its surface energy is 14% above that of the lowest face that was tried, (111). In rev-vdW-DF2's tests of this slab with Cl, CO and an adatom, a finer k-mesh than the energies' moved an energy of adsorption by up to 0.01 eV (0.6%), a wider cell (where the site was the same) by 0.007 eV (0.4%), and more held layers by 0.02 eV (1.1%), where the percentages are of those energies' mean size.", "method": "Plane-wave PAW DFT in our DFT code. rev-vdW-DF2 made the structures and vibrations, from starts that learned potentials proposed, and r²SCAN+rVV10, optB88-vdW and RPBE are single points on those structures. optB88-vdW is close kin to rev-vdW-DF2, so their agreement shows little, and RPBE has no dispersion, so it binds large fragments too weakly. A star marks what is adsorbed. Each fragment is alone in its cell on a clean face, where a film that grows is crowded and rough. Energies are electronic, with no zero-point energy unless they say so. The slab is Rh80, with its lowest 48 atoms held, in a cell of 1.16 nm² by 25 Å, with a dipole correction. Its k-mesh is 2×2 shifted for structures and 3×3 for energies, which are extrapolated from a Gaussian smearing of 0.2 eV. Each energy had a search for lower electronic states. rev-vdW-DF2's also tested for a magnet, and the other methods have spin only where it found one. Wavenumbers are with the slab held still, so by the reduced mass the stretch of a bond to one of its atoms is too low, by up to about half where that atom is much the lighter. Reactants and products are each at their lowest found, and apart, from runs that aren't among those timed here. Atoms count as bonded within 1.22 times the sum of their covalent radii plus 0.1 Å, and hollows of different stacking aren't told apart.", "search": "The learned potential PET-MAD began 18 scans and 40 guesses with the bonds half made, and refined the lowest, which it also tried at 24 other places. Another learned potential climbed from 32 copies of the lowest tops. DFT tried 1 of the lowest paths, and a lower one may exist. Moves between sites and conformers are taken to be faster than the step. One calculator jumped between all these structures, which is the likely cause of any warning on its trajectory's energy.", "known_errors": ["Against 15 barriers of small molecules on Ru, Rh, Ir and NiAl, derived from measurements (three are those of functionals that match molecular beams, one of them RPBE), the mean absolute error was 0.41 eV (46% of the mean size) in rev-vdW-DF2, 0.50 (55%) in r²SCAN+rVV10, 0.35 (39%) in optB88-vdW and 0.16 (18%) in RPBE. On average rev-vdW-DF2 put the 7 from the gas 0.56 eV (77%) too low, the 5 splittings on the surface 0.29 eV (31%) too low and the 3 recombinations 0.28 eV (22%) too high. In rev-vdW-DF2, 29 differences between them of over 0.2 eV (0.87 on average) were 58% off, and 86% had the right sign. So rev-vdW-DF2 missed our pass mark (0.2 eV and 25%, with differences under 50% off and 85% right in sign). RPBE met it. Trends between faces are barely tested. No measured case had a halogen, a precursor or a large ligand, or was on Mo or a silicide.", "In all 26 whole reactions that were checked against tabulated enthalpies (of metal halides, carbonyls and RuO₄), all four methods put the way from the gaseous precursor to the film too far uphill, by a mean 1.6 to 1.9 eV a molecule (47% to 57% of the mean size). Their spread doesn't show this error, and how it's shared among the steps is unknown.", "A random 162 steps were searched again on PET-MAD alone, about three times as hard and from another seed. In rev-vdW-DF2 its top was over 0.1 eV lower (about 14% of a typical barrier) in 24, and that much higher in 11. Only 10 of the lower ones were converged saddles that lead to the products, and those were at most 0.5 eV lower.", "As a test of the program alone, VASP made r²SCAN+rVV10 single points on the same structures for 1099 steps of smaller fragments without spin. Its barriers differed from our DFT code's by a mean 0.004 eV (0.6% of their mean size), and by at most 0.03."], "outcome": "The top is a saddle that was converged on DFT's forces, with a negative curvature along its mode. DFT relaxations from its two sides gave the structures before and after it. Those could stop at 0.05 eV/Å, so either may be a shelf and no true minimum.", "top_above_the_reactants_eV": {"rev-vdW-DF2": 0.17, "r²SCAN+rVV10": 0.08, "optB88-vdW": 0.17, "RPBE": 0.41, "range": "0.33 eV, 159% of their mean size (0.09 eV without RPBE)"}, "reaction_energy_eV": {"rev-vdW-DF2": -0.23, "r²SCAN+rVV10": -0.38, "optB88-vdW": -0.2, "RPBE": 0.12, "range": "0.50 eV, 215% of their mean size (0.18 eV without RPBE)", "signs": "differ, but only by RPBE's"}, "rates": {"about": "By transition-state theory, at kT/h over the highest in free energy of the top and the two sides, with no tunnelling, diffusion or count of equivalent paths. Where two fragments meet, a constant is per site, and is to be multiplied by both coverages. The adsorbate's atoms vibrate harmonically on a rigid slab, with imaginary modes and those under 50 cm⁻¹ raised to that, which understates the entropy of what is loosely bound.", "°C": [200, 300, 400], "forward": {"rev-vdW-DF2_zero_point_change_to_the_top_eV": -0.01, "rev-vdW-DF2_prefactor_over_the_top_at_300_°C_per_s": "1.6e+12", "log10_rate_constant_per_s": {"rev-vdW-DF2": [10.5, 10.8, 11.0], "r²SCAN+rVV10": [11.5, 11.7, 11.7], "optB88-vdW": [10.5, 10.8, 11.0], "RPBE": [8.0, 8.7, 9.3], "range": [3.5, 3.0, 2.4], "range_without_RPBE": [1.0, 0.9, 0.7]}}, "backward": {"rev-vdW-DF2_zero_point_change_to_the_top_eV": -0.01, "rev-vdW-DF2_prefactor_over_the_top_at_300_°C_per_s": "4.1e+12", "log10_rate_constant_per_s": {"rev-vdW-DF2": [8.3, 9.1, 9.6], "r²SCAN+rVV10": [7.8, 8.7, 9.3], "optB88-vdW": [8.7, 9.4, 9.9], "RPBE": [9.6, 10.1, 10.5], "range": [1.8, 1.4, 1.2], "range_without_RPBE": [0.9, 0.7, 0.6]}}}, "in_rev-vdW-DF2": {"apart": {"RhCl*": "Rh to 4 Rh", "Rh*": "Rh to 4 Rh", "Cl*": "Cl to 4 Rh"}, "along_the_path": {"before": {"eV_against_the_top_on_the_structures_mesh": -0.04, "parting_Rh1–Cl2_Å": 2.38, "bonded": "Rh to 4 Rh; Cl to 1 Rh"}, "top": {"eV_against_the_top_on_the_structures_mesh": 0.0, "parting_Rh1–Cl2_Å": 2.54, "bonded": "Rh to 4 Rh; Cl to 1 Rh"}, "after": {"eV_against_the_top_on_the_structures_mesh": -0.36, "parting_Rh1–Cl2_Å": 3.99, "bonded": "Rh to 4 Rh; Cl to 4 Rh"}}, "at_the_top": {"bonds_to_the_slab_Å": {"Rh1–Rh(s)": [2.51, 2.52, 2.56, 2.57], "Cl2–Rh(s)": [2.37]}, "own_bonds_Å": {"Rh1–Cl2": 2.54}, "bader_charge_e": -0.31, "bader_charges_e": {"Rh1": 0.11, "Cl2": -0.42}, "work_function_eV": {"clean": 5.37, "with_it": 5.28}, "d_band_centre_of_the_bonded_atoms_when_clean_eV": -1.69, "largest_move_of_a_slab_atom_Å": 0.12, "wavenumbers_cm-1": "52i 68 105 128 170 234", "structure_Å": "Rh1 0.00 0.00 1.69; Cl2 1.20 -2.16 2.27; Rh(s) 1.45 -1.29 0.07; Rh(s) 1.35 1.44 0.05; Rh(s) -1.39 -1.27 0.03; Rh(s) -1.35 1.44 0.06"}}, "run_times": ["a search for a fragment's poses with the learned potential PET-MAD (82 atoms): 202 s on 16 vCPUs (AMD EPYC).", "a search for a step's saddles with the learned potential PET-MAD (82 atoms): 770 s on 16 vCPUs (Intel Xeon).", "rev-vdW-DF2 search for a saddle and its ends in our DFT code, with the learned potential PET-MAD choosing the steps (82 atoms): 477 s on 16 vCPUs (AMD EPYC).", "rev-vdW-DF2 relaxation of a slab in our DFT code (80 atoms): 67 s on 16 vCPUs (Intel Xeon).", "rev-vdW-DF2 single point on a slab in our DFT code, with a search for lower electronic states, 3 runs (80 to 82 atoms): 36 to 1,408 s each on 16 vCPUs (AMD EPYC, Intel Xeon).", "r²SCAN+rVV10 single point on a slab in our DFT code, with a search for lower electronic states, 2 runs (80 to 82 atoms): 157 to 199 s each on 16 vCPUs (AMD EPYC).", "optB88-vdW single point on a slab in our DFT code, with a search for lower electronic states, 2 runs (80 to 82 atoms): 87 to 129 s each on 16 vCPUs (Intel Xeon).", "RPBE single point on a slab in our DFT code, with a search for lower electronic states, 2 runs (80 to 82 atoms): 55 to 153 s each on 16 vCPUs (AMD EPYC, Intel Xeon).", "searches for saddles and their ends with a learned potential, and not DFT (82 atoms): 11 s on one shared H100.", "rev-vdW-DF2 force constants of an adsorbate by finite differences in our DFT code (82 atoms): 314 s on 16 vCPUs (Intel Xeon)."]}